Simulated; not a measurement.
{"formula": "KNa2InF6", "space_group": "R3", "property": "Bader charges", "method": {"name": "r²SCAN, with Bader's analysis of the density", "program": "our DFT code", "known_error": "In our tests on over 100 crystals, our DFT code's and VASP's mean charges of an element differed by 0.01 e in the median, and by about 0.3 e at most, in perchlorates, where our DFT code's match a calculation with all the electrons."}, "notes": ["A Bader charge is not an oxidation state: in a salt it's usually smaller, and in an alloy it also counts how the atoms share the space.", "Our own script averages the atoms' charges, and gives any maximum of the density on a bond between two like atoms of a non-metal or metalloid to those atoms.", "The remaining notes are on the crystal's structure and ground state.", "The gap of a halide in r²SCAN is typically 25 to 35% too narrow, by our tests."], "structure": {"cell": {"a": 5.835, "c": 15.655}, "sites": [["K", "3a", 0, 0, 0], ["Na", "3a", 0, 0, 0.2094], ["Na", "3a", 0, 0, 0.7211], ["In", "3a", 0, 0, 0.5183], ["F", "9b", 0.0273, 0.3498, 0.12], ["F", "9b", 0.087, 0.7125, 0.2724]], "relaxed_in": "r²SCAN", "starting_structure": "a calculated one from the Alexandria database"}, "values": {"mean_charges_e": {"K": 0.9, "Na": 0.91, "In": 2.17, "F": -0.81}, "mean_basin_volumes_Å3": {"K": 19.3, "Na": 8.4, "In": 11.6, "F": 17.5}}, "ground_state": {"method": "r²SCAN", "program": "our DFT code", "energy_above_hull_meV_per_atom": 32, "magnetic_order": "none"}, "run_times": {"this_property": ["Our DFT code, r²SCAN single point with Bader charges (10 atoms, 320 k-points): 25 s on 4 vCPUs (Intel Xeon)."]}}